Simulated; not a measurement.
{"formula": "C15H12ClN3O", "space_group": "P-1", "property": "band gap", "method": {"name": "HSE06, without phonons or spin–orbit coupling, but for the values that name the coupling", "program": "dft", "known_error": ""}, "notes": ["Coordinates of k are in the reciprocal axes of the conventional cell."], "structure": {"cell": {"a": 7.097, "b": 7.893, "c": 11.275, "alpha": 93.77, "beta": 96.55, "gamma": 101.77}, "sites": [["C", "2i", 0.0268, 0.3182, 0.2258], ["C", "2i", 0.0541, 0.8119, 0.691], ["C", "2i", 0.1307, 0.4879, 0.2962], ["C", "2i", 0.1269, 0.9961, 0.7408], ["C", "2i", 0.1299, 0.051, 0.8614], ["C", "2i", 0.1929, 0.1166, 0.6616], ["C", "2i", 0.1971, 0.2253, 0.9021], ["C", "2i", 0.2625, 0.2887, 0.7046], ["C", "2i", 0.2652, 0.3459, 0.8243], ["C", "2i", 0.2786, 0.7905, 0.2502], ["C", "2i", 0.3041, 0.8937, 0.3587], ["C", "2i", 0.3298, 0.8568, 0.1429], ["C", "2i", 0.3845, 0.068, 0.3547], ["C", "2i", 0.4095, 0.0338, 0.1408], ["C", "2i", 0.4358, 0.1366, 0.2477], ["H", "2i", 0.0343, 0.5412, 0.3499], ["H", "2i", 0.091, 0.6649, 0.8414], ["H", "2i", 0.0828, 0.9577, 0.9239], ["H", "2i", 0.1265, 0.264, 0.1754], ["H", "2i", 0.1864, 0.0742, 0.5678], ["H", "2i", 0.1982, 0.2711, 0.9948], ["H", "2i", 0.2511, 0.4662, 0.3586], ["H", "2i", 0.2603, 0.8414, 0.4402], ["H", "2i", 0.3199, 0.4813, 0.8572], ["H", "2i", 0.4092, 0.1554, 0.436], ["H", "2i", 0.4512, 0.0892, 0.06], ["H", "2i", 0.4989, 0.274, 0.2501], ["O", "2i", 0.059, 0.7679, 0.5857], ["N", "2i", 0.2073, 0.6182, 0.2186], ["N", "2i", 0.2151, 0.5806, 0.101], ["N", "2i", 0.2873, 0.7219, 0.0542], ["Cl", "2i", 0.3481, 0.437, 0.6052]], "relaxed_in": "r²SCAN+rVV10", "starting_structure": "a measured one from the Crystallography Open Database"}, "values": {"band_gap_eV": 3.85, "gap_type": "direct", "valence_top_at": "zone-boundary point k = (0.5, 0, 0)", "conduction_bottom_at": "zone-boundary point k = (0.5, 0, 0)", "least_direct_gap_eV": 3.85, "band_gap_with_spin_orbit_eV": 3.85}, "ground_state": {"method": "r²SCAN+rVV10", "program": "dft", "energy_above_hull_meV_per_atom": 285, "band_gap_eV": 3.05, "magnetic_order": "none"}, "notes_on_the_results": {"notes": ["The valence bands are as high at a point near k = (0.45, 0.1, −0.22), to within 0.01 eV.", "Spin–orbit coupling doesn't change the gap in r²SCAN on this structure, and so is taken not to change HSE06's.", "The remaining notes are on the crystal's structure and ground state.", "Its volume ends 7% smaller than in the measured structure from which it began. The calculation leaves out thermal and zero-point expansion."]}, "run_times": {"this_property": ["HSE06 single point with band energies (64 atoms, 12 k-points, bands at 7 k-points): 69 s on 32 vCPUs (Intel Xeon).", "r²SCAN single point, 2 runs (64 atoms): 8 s (18 k-points) and 20 s (72 k-points) on 16 vCPUs.", "r²SCAN single point with band energies, 2 runs (64 atoms, 18 k-points): 11 s (bands at 30 k-points) and 28 s (bands at 53 k-points) on 16 vCPUs.", "r²SCAN+SOC single point with band energies (64 atoms, 18 k-points, with a search for the band edges over many further k-points): 20 s on 16 vCPUs (AMD EPYC).", "Together these used 60 vCPU-minutes.", "Of these, the runs added for a study of the band edges with spin–orbit coupling (methods run: r²SCAN, r²SCAN+SOC) used 23 vCPU-minutes.", "A calculation may also rest on runs that weren't added for it."]}}